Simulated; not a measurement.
{"material": "amorphous P₀.₆Ta₀.₄O₂.₅ on GaN", "family": "amorphous insulators on GaN and silicon carbide", "design": {"channel": "GaN", "host": "P", "guest": "Ta", "share": 0.4, "nitrogen": 0}, "what": "one cell of amorphous P₀.₆Ta₀.₄O₂.₅", "formula": "Ta12O75P18", "method": "Quenched from the melt with the learned potential PET-MAD, which also gave the vibrations, and relaxed with its cell in r²SCAN (our DFT code). The gap with vibrations is from one snapshot, so its difference from the gap at rest is noisy. A gap is at Γ. It passes over one filled level for every 20 anions, and up to as many empty ones that are spread over fewer than ten atoms. The optical permittivity is from r²SCAN in VASP.", "check_against_measurements": {"summary": "Barriers for holes were compared with 18 photoemission values from three groups, mostly of simple oxides on GaN. A change of insulator within one group's values was 0.63 eV off, against 1.03 eV for predicting no change, but among the metal oxides alone it was hardly better than predicting no change. Barriers for electrons failed the same check (1.6 eV off, no better than no change), and oxynitrides, the interface's own dipole and the other properties are unchecked.", "properties": {"barrier for holes": {"bar": "missed, with an error in a change of 0.63 eV, where 0.5 was allowed and predicting no change gives 1.03", "least_change_taken_as_resolved": "0.65 eV"}}, "failed": {"barrier for electrons": "an error in a change of 1.63 eV, against a bar of 0.50 and 1.60 for predicting no change"}}, "caveats": ["The hybrid's gaps of these glasses can miss those of real films by about 2 eV either way. Silica's is 9.9 eV against a measured 8.9 (Afanas'ev and Stesmans, 2000), and MgO's barriers on GaN are 2.3 eV for holes and 0.1 for electrons, against a measured 1.2 and 2.8 (Supardan and colleagues, 2019)."], "caution": "Some of these results are doubtful; see the notes after them.", "quench_ps": 14.1, "partly_crystallised": false, "density_g_cm3": 3.774, "optical_permittivity_zz": 2.683, "gap_ev": {"r2scan": 3.686, "hse06": 4.819, "dielectric_dependent_pbe0": 6.783, "dielectric_dependent_pbe0_with_vibrations": 6.802}, "cations": {"P": {"anions_around": 4.0, "median_bond_angstrom": 1.541}, "Ta": {"anions_around": 6.0, "median_bond_angstrom": 1.994}}, "largest_force_left_ev_angstrom": 0.036, "structure_from_learned_potential": {"lattice_angstrom": [[12.025, 0.0, 0.0], [0.0, 12.025, 0.0], [0.0, 0.0, 12.025]], "sites_fractional": [["O", 0.5544, 0.2717, 0.866], ["O", 0.0573, 0.782, 0.827], ["O", 0.9541, 0.3407, 0.8155], ["O", 0.4438, 0.9539, 0.0777], ["O", 0.6754, 0.3812, 0.0363], ["O", 0.7342, 0.9659, 0.673], ["P", 0.2313, 0.0261, 0.2468], ["P", 0.7419, 0.8477, 0.6258], ["Ta", 0.4813, 0.5691, 0.1253], ["P", 0.6776, 0.7109, 0.9744], ["P", 0.8783, 0.4412, 0.8234], ["P", 0.0562, 0.6294, 0.5685], ["Ta", 0.0615, 0.2355, 0.3315], ["O", 0.3415, 0.1084, 0.4853], ["O", 0.7339, 0.1708, 0.3001], ["O", 0.7673, 0.0211, 0.4483], ["P", 0.4047, 0.1214, 0.3719], ["O", 0.1496, 0.3032, 0.4499], ["O", 0.77, 0.7266, 0.0771], ["Ta", 0.0534, 0.4222, 0.4851], ["O", 0.9609, 0.3497, 0.5891], ["O", 0.586, 0.0688, 0.8099], ["O", 0.618, 0.8157, 0.9609], ["P", 0.6711, 0.2793, 0.2793], ["O", 0.5815, 0.2643, 0.1897], ["O", 0.5885, 0.1124, 0.5881], ["O", 0.84, 0.461, 0.942], ["O", 0.3907, 0.0388, 0.7108], ["O", 0.9399, 0.6636, 0.9697], ["O", 0.2974, 0.8362, 0.4895], ["O", 0.1795, 0.1263, 0.301], ["P", 0.0059, 0.2143, 0.1177], ["O", 0.167, 0.6857, 0.2583], ["Ta", 0.5579, 0.9751, 0.6684], ["O", 0.4646, 0.74, 0.1177], ["O", 0.6226, 0.2998, 0.3974], ["O", 0.4564, 0.9396, 0.5518], ["O", 0.4623, 0.4222, 0.0524], ["P", 0.28, 0.7122, 0.5137], ["O", 0.776, 0.2253, 0.5593], ["O", 0.0549, 0.9916, 0.8195], ["O", 0.9588, 0.1551, 0.2241], ["O", 0.969, 0.3622, 0.3625], ["Ta", 0.8113, 0.4183, 0.097], ["O", 0.7901, 0.8633, 0.3031], ["O", 0.2667, 0.0656, 0.1236], ["O", 0.6053, 0.6102, 0.0146], ["P", 0.0197, 0.8855, 0.8931], ["O", 0.8745, 0.5599, 0.1397], ["O", 0.1445, 0.7094, 0.513], ["P", 0.2447, 0.5938, 0.304], ["O", 0.3336, 0.5652, 0.2149], ["O", 0.2572, 0.8769, 0.7056], ["Ta", 0.3569, 0.9175, 0.8137], ["O", 0.6611, 0.1615, 0.9853], ["O", 0.1527, 0.9778, 0.4782], ["O", 0.9956, 0.9827, 0.6111], ["O", 0.041, 0.1501, 0.0215], ["O", 0.9572, 0.9282, 0.4147], ["O", 0.9298, 0.5508, 0.7839], ["P", 0.0326, 0.0073, 0.4844], ["O", 0.365, 0.8124, 0.9431], ["O", 0.57, 0.5426, 0.2324], ["O", 0.7462, 0.2002, 0.7916], ["O", 0.1783, 0.5023, 0.3566], ["O", 0.8935, 0.8697, 0.8876], ["Ta", 0.6692, 0.1506, 0.4609], ["Ta", 0.5466, 0.2904, 0.0318], ["Ta", 0.9069, 0.7086, 0.8093], ["O", 0.3819, 0.2229, 0.31], ["O", 0.6202, 0.823, 0.6045], ["O", 0.7535, 0.6735, 0.8771], ["P", 0.8889, 0.6773, 0.0844], ["O", 0.287, 0.8382, 0.1318], ["O", 0.0937, 0.2911, 0.1799], ["P", 0.3687, 0.0577, 0.0443], ["O", 0.1698, 0.0827, 0.6712], ["P", 0.0539, 0.0573, 0.7069], ["O", 0.9838, 0.5799, 0.4739], ["O", 0.9094, 0.3016, 0.0858], ["O", 0.3217, 0.0335, 0.9296], ["P", 0.8224, 0.9125, 0.4075], ["O", 0.0753, 0.8967, 0.0046], ["O", 0.3313, 0.6614, 0.6101], ["P", 0.3927, 0.8278, 0.066], ["O", 0.4332, 0.1641, 0.0493], ["O", 0.7865, 0.4095, 0.7372], ["O", 0.9707, 0.1512, 0.7186], ["O", 0.7503, 0.3736, 0.2413], ["O", 0.1642, 0.6831, 0.0323], ["O", 0.3474, 0.0097, 0.3051], ["Ta", 0.1293, 0.7801, 0.1308], ["O", 0.8101, 0.8344, 0.5145], ["O", 0.15, 0.9331, 0.2402], ["O", 0.8041, 0.7691, 0.7014], ["Ta", 0.3043, 0.9767, 0.5743], ["Ta", 0.8592, 0.2681, 0.685], ["P", 0.6409, 0.1714, 0.8595], ["O", 0.9936, 0.6957, 0.6533], ["O", 0.9648, 0.7476, 0.1561], ["O", 0.315, 0.6551, 0.3986], ["O", 0.4945, 0.8675, 0.7747], ["O", 0.0028, 0.1253, 0.4508], ["O", 0.1187, 0.5228, 0.6059], ["O", 0.5283, 0.0898, 0.3843]]}, "structure_after_r2scan": {"lattice_angstrom": [[11.795, -0.163, 0.053], [-0.163, 12.325, -0.119], [0.053, -0.119, 11.896]], "sites_fractional": [["O", 0.5557, 0.2636, 0.871], ["O", 0.0513, 0.7871, 0.8216], ["O", 0.9653, 0.3515, 0.816], ["O", 0.4489, 0.9446, 0.0814], ["O", 0.676, 0.3827, 0.042], ["O", 0.7403, 0.964, 0.6801], ["P", 0.2293, 0.0226, 0.2504], ["P", 0.7428, 0.8507, 0.6252], ["Ta", 0.4753, 0.5628, 0.122], ["P", 0.6685, 0.7039, 0.9704], ["P", 0.8838, 0.4442, 0.8225], ["P", 0.0483, 0.6291, 0.5632], ["Ta", 0.066, 0.2383, 0.3285], ["O", 0.3431, 0.1122, 0.4955], ["O", 0.7399, 0.1702, 0.2998], ["O", 0.7632, 0.019, 0.4467], ["P", 0.404, 0.1229, 0.3792], ["O", 0.1595, 0.3109, 0.4407], ["O", 0.7588, 0.7176, 0.0762], ["Ta", 0.0613, 0.4248, 0.4816], ["O", 0.9744, 0.3474, 0.5895], ["O", 0.5922, 0.066, 0.8172], ["O", 0.6111, 0.8063, 0.959], ["P", 0.679, 0.2763, 0.2826], ["O", 0.5851, 0.263, 0.195], ["O", 0.5952, 0.1128, 0.5946], ["O", 0.8413, 0.4629, 0.9417], ["O", 0.3943, 0.0331, 0.7174], ["O", 0.9343, 0.6638, 0.9673], ["O", 0.2896, 0.8416, 0.4862], ["O", 0.1753, 0.1224, 0.2986], ["P", 0.0133, 0.2213, 0.1108], ["O", 0.1553, 0.6815, 0.2531], ["Ta", 0.5612, 0.9776, 0.6692], ["O", 0.4606, 0.7328, 0.1184], ["O", 0.6319, 0.2966, 0.4032], ["O", 0.4567, 0.9436, 0.5487], ["O", 0.4589, 0.4125, 0.0574], ["P", 0.2734, 0.7205, 0.5083], ["O", 0.7873, 0.2218, 0.5595], ["O", 0.0387, 0.991, 0.8219], ["O", 0.9597, 0.163, 0.2147], ["O", 0.9709, 0.3595, 0.363], ["Ta", 0.8171, 0.4184, 0.0978], ["O", 0.7867, 0.8606, 0.3031], ["O", 0.2695, 0.0545, 0.1258], ["O", 0.5929, 0.604, 0.0047], ["P", 0.0112, 0.8844, 0.8943], ["O", 0.8703, 0.5629, 0.1407], ["O", 0.1357, 0.7107, 0.5057], ["P", 0.2372, 0.5987, 0.2997], ["O", 0.3238, 0.5641, 0.2091], ["O", 0.2552, 0.8744, 0.7046], ["Ta", 0.3589, 0.9081, 0.8147], ["O", 0.6719, 0.1674, 0.9904], ["O", 0.1532, 0.9866, 0.4796], ["O", 0.9897, 0.994, 0.6106], ["O", 0.0488, 0.1592, 0.0121], ["O", 0.9572, 0.9405, 0.4085], ["O", 0.9302, 0.5537, 0.7816], ["P", 0.0322, 0.0176, 0.4841], ["O", 0.365, 0.8062, 0.9432], ["O", 0.5664, 0.5439, 0.2292], ["O", 0.7517, 0.2017, 0.7922], ["O", 0.1737, 0.5082, 0.3582], ["O", 0.8836, 0.8614, 0.8935], ["Ta", 0.6739, 0.1502, 0.4629], ["Ta", 0.5464, 0.2871, 0.037], ["Ta", 0.9001, 0.707, 0.8051], ["O", 0.3824, 0.2208, 0.3172], ["O", 0.6199, 0.8328, 0.5929], ["O", 0.746, 0.6671, 0.8718], ["P", 0.8815, 0.676, 0.0832], ["O", 0.2856, 0.8344, 0.1345], ["O", 0.1064, 0.2918, 0.1782], ["P", 0.376, 0.0464, 0.0482], ["O", 0.1738, 0.0769, 0.682], ["P", 0.0524, 0.0593, 0.7131], ["O", 0.9764, 0.5725, 0.4707], ["O", 0.9226, 0.311, 0.0803], ["O", 0.3284, 0.0227, 0.9321], ["P", 0.8216, 0.9147, 0.406], ["O", 0.0713, 0.8967, 0.0053], ["O", 0.3259, 0.6718, 0.6039], ["P", 0.3937, 0.8207, 0.0677], ["O", 0.4434, 0.1504, 0.0565], ["O", 0.7922, 0.4053, 0.7358], ["O", 0.9797, 0.1577, 0.7276], ["O", 0.7607, 0.3688, 0.2438], ["O", 0.1569, 0.6896, 0.025], ["O", 0.3453, 0.0115, 0.3128], ["Ta", 0.1235, 0.7812, 0.1292], ["O", 0.8187, 0.8415, 0.5157], ["O", 0.1475, 0.9288, 0.2446], ["O", 0.794, 0.7677, 0.6997], ["Ta", 0.3044, 0.9779, 0.5779], ["Ta", 0.8693, 0.2694, 0.6868], ["P", 0.647, 0.1703, 0.8642], ["O", 0.9828, 0.6951, 0.6475], ["O", 0.9556, 0.7503, 0.1562], ["O", 0.3104, 0.6652, 0.3905], ["O", 0.4987, 0.8647, 0.7709], ["O", 0.0061, 0.1328, 0.4523], ["O", 0.1161, 0.532, 0.6045], ["O", 0.5295, 0.0924, 0.388]]}, "notes_on_the_results": {"known_limit": "Against 12 measured cases on GaN and SiC, ten of this method's conduction edges were within about 0.8 eV, as often high as low. MgO's was about 3 eV too low, and that of an oxide of Al and Ti 1.5 eV too high. So a change in the barrier for electrons between insulators was no better than predicting none. "}, "run_times": ["r²SCAN and HSE06 on the channel's crystal in our DFT code (4 atoms): 11 s on 16 vCPUs (Intel Xeon).", "melt, quench and vibrations of the glass with PET-MAD, 6 runs (105 atoms): 1,530 to 1,684 s each on 4 vCPUs (AMD EPYC).", "r²SCAN relaxation of the glass in our DFT code, 6 runs (105 atoms): 184 to 747 s each on 16 vCPUs (AMD EPYC).", "levels of the glass in our DFT code, once with HSE06 and twice with dielectric-dependent PBE0, 6 runs (105 atoms): 225 to 333 s each on 16 vCPUs (AMD EPYC).", "melt and quench of the insulator on the channel with PET-MAD, 10 runs (282 atoms): 1,010 to 1,637 s each on 16 vCPUs (AMD EPYC, Intel Xeon).", "r²SCAN relaxation of the stack in our DFT code, 10 runs (372 atoms): 543 to 917 s each on 16 vCPUs (AMD EPYC)."]}